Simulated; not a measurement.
{"formula": "Cs2RbPu3F12", "space_group": "R-3m", "property": "band gap", "method": {"name": "HSE06, without phonons or spin–orbit coupling", "program": "dft", "known_error": "We have no test on such magnets, and in our tests on four magnetic dioxides of actinides HSE06 missed the measured gap by 0.3 eV on average."}, "notes": ["Spin–orbit coupling, which is left out, splits a partly filled f shell, and may change this gap markedly.", "Coordinates of k are in the reciprocal axes of the conventional cell.", "The remaining notes are on the crystal's structure and ground state.", "A partly filled 5f shell has several states in r²SCAN, and a calculation can end in one that is up to 0.1 eV per atom above the lowest, with another gap and another ranking of the magnetic orders.", "r²SCAN puts the filled 5f levels of plutonium too high and the empty ones too low, so the real gap may be much wider than r²SCAN's, as it was by 1.5 to 2 eV in our tests of three dioxides.", "r²SCAN can choose the wrong magnetic order, or give one to a crystal that really has none."], "caution": "The crystal's structure or ground state is in some doubt; see the notes after the results.", "structure": {"cell": {"a": 8.757, "c": 19.549}, "sites": [["Cs", "6c", 0, 0, 0.3736], ["Rb", "3a", 0, 0, 0], ["Pu", "9d", 0.5, 0, 0.5], ["F", "18h", 0.12, 0.88, 0.1392], ["F", "18h", 0.143, 0.857, 0.7218]], "relaxed_in": "r²SCAN", "starting_structure": "a calculated one from the Alexandria database"}, "values": {"band_gap_eV": 3.11, "gap_type": "direct", "valence_top_at": "Γ", "conduction_bottom_at": "Γ", "least_direct_gap_eV": 3.11, "band_gap_with_spin_orbit_eV": null}, "ground_state": {"method": "r²SCAN", "program": "dft", "energy_above_hull_meV_per_atom": 130, "band_gap_eV": 0.94, "band_gap_with_spin_orbit_eV": 0.73, "magnetic_order": "ferromagnetic", "kind_of_order_is_decided_in_this_method": false}, "notes_on_the_results": {"notes": ["Both edges belong to the majority spin.", "The valence bands are as high at the zone-boundary point k = (0, 0, 1.5), to within 0.01 eV.", "HSE06 with spin–orbit coupling isn't set up here for magnets. The change that the coupling makes in r²SCAN would leave a gap of 2.90 eV, but what it does to this partly filled shell there needn't hold in HSE06.", "The remaining notes are on the crystal's structure and ground state.", "The ground state's moments on plutonium are the spins alone, without the orbital moments that spin–orbit coupling brings. The real moments on plutonium, and their order, may be quite different, or they may vanish.", "The magnetic order is undecided, since the lowest states are too close to rank with confidence."]}, "run_times": {"this_property": ["HSE06 single point with band energies (18 atoms, 3×3×3 k-mesh, bands at 3 k-points, spin-polarised): 4.8 min on 16 vCPUs (Intel Xeon).", "HSE06 single point with band energies (18 atoms, 3×3×3 k-mesh, bands at 3 k-points, spin-polarised): 3.0 min on 32 vCPUs (Intel Xeon).", "PBEsol+U single point, 2 runs (18 atoms, 9 k-points, spin-polarised): 15 to 32 s each on 4 vCPUs (Intel Xeon).", "PBEsol+U search for the lowest filling of the orbitals (18 atoms, 9 k-points, spin-polarised, light settings): 3.2 min on 4 vCPUs (Intel Xeon).", "Together these used 3.1 vCPU-hours."]}}